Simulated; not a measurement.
{"series": "Ru(cyclo[CH2CHCHCHCHCH])(CO)3* → Ru(CO)3* + cyclo[CH2CHCHCHCHCH]*, on the clean faces of conductors", "what_changes": "the face", "about": "These values are gathered from the members' own records, and the series may have further members that aren't given here. A pair of members is compared in the methods that have both. The methods disagree on it if two put it in opposite orders, each by more than any stated margin, and it's otherwise too close to tell if one is within that margin. Signs are counted likewise. A percentage is null where the mean size is within the margin. Agreement between methods doesn't show that they're right.", "quantities": [{"quantity": "the reaction's energy, in eV", "methods_and_checks": ["Plane-wave PAW DFT. rev-vdW-DF2 made the structures and vibrations, from starts that learned potentials proposed, and r²SCAN+rVV10, optB88-vdW and RPBE are single points on those structures. optB88-vdW is close kin to rev-vdW-DF2, so their agreement shows little, and RPBE has no dispersion, so it binds large fragments too weakly. A star marks what is adsorbed. Each fragment is alone in its cell on a clean face, where a film that grows is crowded and rough. Energies are electronic, with no zero-point energy unless they say so. Against 9 binding energies of H, O and small molecules on Ru, Rh and Ir, derived from measurements, the mean absolute error was 0.33 eV (29% of the mean size) in rev-vdW-DF2, 0.49 (43%) in r²SCAN+rVV10, 0.33 (29%) in optB88-vdW and 0.29 (25%) in RPBE. In rev-vdW-DF2, all of them were too strong. RPBE's error is mostly that of NH₃ and two alkanes, which it binds too weakly or not at all. In rev-vdW-DF2, 7 differences between them of over 0.2 eV (0.61 on average) were 25% off, and 100% had the right sign. So rev-vdW-DF2 missed our pass mark (0.2 eV and 25%, with differences under 50% off and 85% right in sign). Trends between faces are barely tested. No measured case had a halogen, a precursor or a large ligand, or was on Mo or a compound. In all 26 whole reactions that were checked against tabulated enthalpies (of metal halides, carbonyls and RuO₄), all four methods put the way from the gaseous precursor to the film too far uphill, by a mean 1.6 to 1.9 eV a molecule (47% to 57% of the mean size). Their spread doesn't show this error, and how it's shared among the steps is unknown."], "members": [{"member": "CsCl-type RuSi(110)", "note": "Ru(cyclo[CH2CHCHCHCHCH])(CO)3* has a ring that lies on the slab, and holds its Ru by only one carbon, so it's well on the way to splitting.", "rev-vdW-DF2": -0.72, "r²SCAN+rVV10": -0.79, "optB88-vdW": -0.68, "RPBE": -0.93}, {"member": "Ru(0001)", "note": "Ru(CO)3* has a ligand that touches its Ru only by another atom than the usual C, which is 2.60 Å away.", "rev-vdW-DF2": -1.02, "r²SCAN+rVV10": -1.06, "optB88-vdW": -1.04, "RPBE": -1.02}, {"member": "Ru(10-11)", "note": "Ru(cyclo[CH2CHCHCHCHCH])(CO)3* has a ring that lies on the slab, and holds its Ru by only one carbon, so it's well on the way to splitting. Ru(CO)3* has a ligand that touches its Ru only by another atom than the usual C, which is 2.82 Å away.", "rev-vdW-DF2": -0.22, "r²SCAN+rVV10": -0.2, "optB88-vdW": -0.18, "RPBE": -0.15}, {"member": "Ru(10-15)", "note": "Ru(cyclo[CH2CHCHCHCHCH])(CO)3* has a ring that lies on the slab, and holds its Ru by only one carbon, so it's well on the way to splitting.", "rev-vdW-DF2": -0.89, "r²SCAN+rVV10": -0.97, "optB88-vdW": -0.97, "RPBE": -1.46}, {"member": "RuAl(100)", "rev-vdW-DF2": -1.98, "r²SCAN+rVV10": -1.94, "optB88-vdW": -1.98, "RPBE": -2.31}, {"member": "RuAl(110)", "note": "Ru(cyclo[CH2CHCHCHCHCH])(CO)3* has a ligand that touches its Ru only by another atom than the usual C, which is 2.56 Å away.", "rev-vdW-DF2": -0.59, "r²SCAN+rVV10": -0.66, "optB88-vdW": -0.54, "RPBE": -0.8}]}, {"quantity": "the barrier, as the rise from the reactants to the highest of them, the top and the products, in eV"}]}